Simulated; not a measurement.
{"material": "monolayer MoSSe (S side down) on Cu(110)", "family": "contacts to monolayer semiconductors", "design": {"channel": "S-down-MoSSe", "contact": "Cu", "face": "(110)"}, "system": "monolayer MoSSe (S side down) on Cu(110)", "channel": "MoSSe (S side down)", "contact": "Cu", "contact_structure": "fcc", "contact_face": "(110)", "method": "One unstrained sheet on a slab of the contact, relaxed in r²SCAN+rVV10 by our DFT code, with 0.1 eV of Gaussian smearing, from a structure that the learned potential PET-MAD had chosen and relaxed. The Fermi level and the electrostatic potential are from r²SCAN+rVV10 single points in our DFT code. The work of separation is from r²SCAN+rVV10 single points on the whole and its two parts, in our DFT code. The free sheet's HSE06 band edges, from our DFT code, with corrections for spin–orbit coupling and the k-mesh from r²SCAN+rVV10 in VASP 6.6.1 (our patched build), are placed by the electrostatic potential at the sheet's innermost atoms. The values are the cells' weighted mean. The sheet can shift the work function even of this contact's underside, so that is taken from a single point on each bare slab, with the contact's atoms left in place, in r²SCAN+rVV10 in our DFT code. The change in the vacuum level is counted from that bare underside too, so it includes any change that the sheet makes by moving the contact's top atoms.", "check_against_measurements": {"summary": "Against published spectra of 18 monolayers on clean conductors (such as those of Bruix et al.), hole barriers were 0.20 eV off (root mean square, and 0.64 at worst), and the change from one channel to another 0.13 eV off, while three monolayer transistors' electron barriers (Xing et al. and Liu et al.) were 0.16 to 0.63 eV under the calculated ones. The change from one contact to another is much less sure: in those spectra it was 0.23 eV off, no better than predicting no change (0.20), and in devices, mostly of thicker flakes that were calculated as one sheet, it was 0.34 eV off against 0.42, a gain that rests on one laboratory's series, with only 5 of 14 large calculated changes measured at half their size or more. One more measured contact gave no result, as its relaxation didn't settle. A later comparison, with one spectrum each of MoSSe, WSSe, PtTe₂, phosphorene, arsenene and PbI₂ (such as that of Sakano et al.), was worse: their hole barriers were 0.38 eV off (0.73 for phosphorene), and a change of channel 0.41 eV, against 0.73 for predicting none. Beyond those, only the dichalcogenides of Mo and W, PtSe₂, InSe and GaSe were compared. The other properties, the metallic compounds and most of the other contacts weren't.", "properties": {"electron barrier": {"bar": "missed, with an error of 0.23 eV in a change of contact in spectra, against 0.20 for predicting no change, though it met the bar in devices and, over all the spectra, for a change of channel", "least_change_taken_as_resolved": "0.45 eV"}, "hole barrier": {"bar": "missed, with an error of 0.23 eV in a change of contact in spectra, against 0.20 for predicting no change, though it met the bar in devices and, over all the spectra, for a change of channel", "least_change_taken_as_resolved": "0.45 eV"}}, "failed": {"a barrier's change between two contacts, against spectra": "an error in a change of 0.23 eV, against a bar of 0.40 and 0.20 for predicting no change, though it beat that against devices"}}, "limits": "This is an ideal, clean and static contact to an undoped sheet, unlike a metal that is evaporated straight onto one. The free sheet's edges are moved rigidly, which leaves out the contact's screening of the gap and the mixing of their states. Barriers read from transistors can be far lower. Only pure Fe, Co and Ni have spin, and no charge density wave is looked for, though a contact's free top layer can relax into one. A thin slab's work function and the change in its vacuum level swing with its thickness, and the sheet can settle differently on each slab. Here the two slabs' changes are 0.19 eV apart (4.3% of the work function).", "notes": ["its edges are moved with the potential at its middle, so once carriers enter a band that lies on one side, the barriers can be off by about 0.3 eV"], "caution": "Some of these results are doubtful; see the notes after them.", "definitions": "The electron barrier is the sheet's conduction edge less the Fermi level, and the hole barrier the Fermi level less its valence edge. The spacing is between the two facing planes of atoms. The work of separation parts the two without letting either relax.", "free_sheet": {"structure": "Janus 2H", "lattice_A": [3.237, 3.237], "ionisation_energy_eV": 6.376, "electron_affinity_eV": 4.429}, "values": {"electron_barrier_eV": 0.384, "hole_barrier_eV": 1.564, "work_function_of_slab_underside_eV": 4.482, "vacuum_level_change_on_adding_sheet_eV": -0.383, "rigid_work_of_separation_J_per_m2": 1.162, "spacing_between_outer_planes_A": 2.135}, "cells": [{"contact_thickness": "7 planes", "contact_strains": [0.0337, -0.0211], "area_A2": 72.58, "weight": 0.5, "values": {"electron_barrier_eV": 0.437, "hole_barrier_eV": 1.51, "work_function_of_slab_underside_eV": 4.446, "vacuum_level_change_on_adding_sheet_eV": -0.286, "rigid_work_of_separation_J_per_m2": 1.138, "spacing_between_outer_planes_A": 2.145}, "largest_force_eV_per_A": 0.019, "structure_from_learned_potential": {"cell_A": [[-1.618, 8.409, 0.0], [-8.092, -2.803, 0.0], [0.0, 0.0, 26.799]], "symbols": ["Mo", "S", "Se", "Mo", "S", "Se", "Mo", "S", "Se", "Mo", "S", "Se", "Mo", "S", "Se", "Mo", "S", "Se", "Mo", "S", "Se", "Mo", "S", "Se", "Cu", "Cu", "Cu", "Cu", "Cu", "Cu", "Cu", "Cu", "Cu", "Cu", "Cu", "Cu", "Cu", "Cu", "Cu", "Cu", "Cu", "Cu", "Cu", "Cu", "Cu", "Cu", "Cu", "Cu", "Cu", "Cu", "Cu", "Cu", "Cu", "Cu", "Cu", "Cu", "Cu", "Cu", "Cu", "Cu", "Cu", "Cu", "Cu", "Cu", "Cu", "Cu", "Cu", "Cu", "Cu", "Cu", "Cu", "Cu", "Cu", "Cu", "Cu", "Cu", "Cu", "Cu", "Cu", "Cu"], "positions_A": [[-6.652, 0.288, 18.103], [-6.686, 2.165, 16.582], [-6.677, 2.17, 19.765], [-8.31, 3.123, 18.09], [-8.302, 4.981, 16.549], [-8.297, 4.968, 19.8], [-3.414, 0.299, 18.104], [-3.435, 2.171, 16.512], [-3.427, 2.176, 19.769], [-5.052, 3.096, 18.087], [-5.1, 4.963, 16.55], [-5.058, 4.962, 19.773], [-6.689, 5.905, 18.112], [-6.626, 7.751, 16.559], [-6.658, 7.776, 19.793], [-0.197, 0.298, 18.112], [-0.167, 2.169, 16.559], [-0.203, 2.182, 19.772], [-1.821, 3.104, 18.073], [-1.847, 5.002, 16.528], [-1.83, 4.969, 19.757], [-3.453, 5.919, 18.086], [-3.418, 7.782, 16.561], [-3.433, 7.769, 19.791], [-4.118, -1.307, 14.438], [-7.528, -0.388, 14.412], [0.044, -0.089, 14.473], [-3.468, 1.12, 14.41], [-6.866, 2.104, 14.381], [-2.827, 3.492, 14.434], [-6.233, 4.598, 14.449], [-2.18, 5.874, 14.402], [-4.252, 5.283, 13.196], [-6.08, -2.105, 13.191], [-8.268, 3.85, 13.189], [-2.021, -0.705, 13.229], [-5.482, 0.363, 13.179], [-1.415, 1.72, 13.184], [-4.86, 2.832, 13.173], [-0.798, 4.179, 13.172], [-2.832, 3.504, 11.957], [-6.271, 4.555, 11.957], [-6.878, 2.102, 11.957], [-2.225, 5.956, 11.957], [-5.664, 7.008, 11.957], [-1.618, 8.409, 11.957], [-3.439, 1.051, 11.957], [-7.485, -0.35, 11.957], [-1.416, 1.752, 10.671], [-4.855, 2.803, 10.671], [-5.462, 0.35, 10.671], [-0.809, 4.204, 10.671], [-4.248, 5.256, 10.671], [-8.294, 3.854, 10.671], [-3.641, 7.708, 10.671], [-7.687, 6.307, 10.671], [0.0, 0.0, 9.448], [-3.439, 1.051, 9.448], [-4.046, -1.402, 9.448], [-7.485, -0.35, 9.448], [-2.832, 3.504, 9.448], [-6.878, 2.102, 9.448], [-2.225, 5.956, 9.448], [-6.271, 4.555, 9.448], [-8.294, 3.854, 8.127], [-2.023, -0.701, 8.127], [-4.248, 5.256, 8.127], [-6.069, -2.102, 8.127], [-1.416, 1.752, 8.127], [-5.462, 0.35, 8.127], [-0.809, 4.204, 8.127], [-4.855, 2.803, 8.127], [-6.878, 2.102, 7.0], [-2.225, 5.956, 7.0], [-2.832, 3.504, 7.0], [-6.271, 4.555, 7.0], [0.0, 0.0, 7.0], [-4.046, -1.402, 7.0], [-7.485, -0.35, 7.0], [-3.439, 1.051, 7.0]]}, "structure_after_dft": {"cell_A": [[-1.618, 8.409, 0.0], [-8.092, -2.803, 0.0], [0.0, 0.0, 26.799]], "symbols": ["Mo", "S", "Se", "Mo", "S", "Se", "Mo", "S", "Se", "Mo", "S", "Se", "Mo", "S", "Se", "Mo", "S", "Se", "Mo", "S", "Se", "Mo", "S", "Se", "Cu", "Cu", "Cu", "Cu", "Cu", "Cu", "Cu", "Cu", "Cu", "Cu", "Cu", "Cu", "Cu", "Cu", "Cu", "Cu", "Cu", "Cu", "Cu", "Cu", "Cu", "Cu", "Cu", "Cu", "Cu", "Cu", "Cu", "Cu", "Cu", "Cu", "Cu", "Cu", "Cu", "Cu", "Cu", "Cu", "Cu", "Cu", "Cu", "Cu", "Cu", "Cu", "Cu", "Cu", "Cu", "Cu", "Cu", "Cu", "Cu", "Cu", "Cu", "Cu", "Cu", "Cu", "Cu", "Cu"], "positions_A": [[-6.652, 0.291, 18.117], [-6.694, 2.169, 16.597], [-6.685, 2.175, 19.796], [-8.322, 3.131, 18.112], [-8.324, 4.986, 16.563], [-8.317, 4.976, 19.828], [-3.43, 0.294, 18.118], [-3.448, 2.172, 16.52], [-3.43, 2.182, 19.785], [-5.063, 3.109, 18.102], [-5.124, 4.96, 16.553], [-5.071, 4.967, 19.807], [-6.701, 5.904, 18.131], [-6.636, 7.741, 16.57], [-6.667, 7.777, 19.824], [-0.21, 0.305, 18.122], [-0.168, 2.182, 16.571], [-0.215, 2.193, 19.792], [-1.823, 3.121, 18.076], [-1.855, 5.028, 16.537], [-1.846, 4.975, 19.784], [-3.473, 5.919, 18.102], [-3.441, 7.782, 16.572], [-3.446, 7.773, 19.817], [-4.131, -1.288, 14.421], [-7.53, -0.398, 14.416], [0.067, -0.111, 14.452], [-3.481, 1.128, 14.404], [-6.863, 2.117, 14.396], [-2.834, 3.486, 14.4], [-6.214, 4.617, 14.429], [-2.162, 5.862, 14.403], [-4.239, 5.288, 13.199], [-6.078, -2.101, 13.185], [-8.257, 3.841, 13.189], [-2.02, -0.706, 13.254], [-5.494, 0.377, 13.185], [-1.416, 1.71, 13.189], [-4.867, 2.84, 13.167], [-0.789, 4.167, 13.18], [-2.832, 3.504, 11.948], [-6.271, 4.555, 11.948], [-6.878, 2.102, 11.948], [-2.225, 5.956, 11.948], [-5.664, 7.008, 11.948], [-1.618, 8.409, 11.948], [-3.439, 1.051, 11.948], [-7.485, -0.35, 11.948], [-1.416, 1.752, 10.669], [-4.855, 2.803, 10.669], [-5.462, 0.35, 10.669], [-0.809, 4.204, 10.669], [-4.248, 5.256, 10.669], [-8.294, 3.854, 10.669], [-3.641, 7.708, 10.669], [-7.687, 6.307, 10.669], [0.0, 0.0, 9.442], [-3.439, 1.051, 9.442], [-4.046, -1.402, 9.442], [-7.485, -0.35, 9.442], [-2.832, 3.504, 9.442], [-6.878, 2.102, 9.442], [-2.225, 5.956, 9.442], [-6.271, 4.555, 9.442], [-8.294, 3.854, 8.125], [-2.023, -0.701, 8.125], [-4.248, 5.256, 8.125], [-6.069, -2.102, 8.125], [-1.416, 1.752, 8.125], [-5.462, 0.35, 8.125], [-0.809, 4.204, 8.125], [-4.855, 2.803, 8.125], [-6.878, 2.102, 6.994], [-2.225, 5.956, 6.994], [-2.832, 3.504, 6.994], [-6.271, 4.555, 6.994], [0.0, 0.0, 6.994], [-4.046, -1.402, 6.994], [-7.485, -0.35, 6.994], [-3.439, 1.051, 6.994]]}}, {"contact_thickness": "8 planes", "contact_strains": [0.0337, -0.0211], "area_A2": 72.58, "weight": 0.5, "values": {"electron_barrier_eV": 0.33, "hole_barrier_eV": 1.617, "work_function_of_slab_underside_eV": 4.519, "vacuum_level_change_on_adding_sheet_eV": -0.48, "rigid_work_of_separation_J_per_m2": 1.185, "spacing_between_outer_planes_A": 2.125}, "largest_force_eV_per_A": 0.016, "structure_from_learned_potential": {"cell_A": [[-1.618, 8.409, 0.0], [-8.092, -2.803, 0.0], [0.0, 0.0, 28.073]], "symbols": ["Mo", "S", "Se", "Mo", "S", "Se", "Mo", "S", "Se", "Mo", "S", "Se", "Mo", "S", "Se", "Mo", "S", "Se", "Mo", "S", "Se", "Mo", "S", "Se", "Cu", "Cu", "Cu", "Cu", "Cu", "Cu", "Cu", "Cu", "Cu", "Cu", "Cu", "Cu", "Cu", "Cu", "Cu", "Cu", "Cu", "Cu", "Cu", "Cu", "Cu", "Cu", "Cu", "Cu", "Cu", "Cu", "Cu", "Cu", "Cu", "Cu", "Cu", "Cu", "Cu", "Cu", "Cu", "Cu", "Cu", "Cu", "Cu", "Cu", "Cu", "Cu", "Cu", "Cu", "Cu", "Cu", "Cu", "Cu", "Cu", "Cu", "Cu", "Cu", "Cu", "Cu", "Cu", "Cu", "Cu", "Cu", "Cu", "Cu", "Cu", "Cu", "Cu", "Cu"], "positions_A": [[-6.652, 0.288, 19.377], [-6.685, 2.165, 17.856], [-6.676, 2.17, 21.039], [-8.309, 3.123, 19.364], [-8.301, 4.981, 17.823], [-8.296, 4.968, 21.074], [-3.413, 0.299, 19.378], [-3.434, 2.171, 17.786], [-3.426, 2.176, 21.043], [-5.051, 3.096, 19.361], [-5.099, 4.963, 17.824], [-5.057, 4.962, 21.047], [-6.688, 5.905, 19.386], [-6.625, 7.751, 17.833], [-6.657, 7.776, 21.067], [-0.196, 0.298, 19.386], [-0.166, 2.169, 17.833], [-0.202, 2.182, 21.046], [-1.82, 3.103, 19.348], [-1.846, 5.002, 17.802], [-1.829, 4.969, 21.031], [-3.452, 5.919, 19.361], [-3.417, 7.782, 17.835], [-3.432, 7.769, 21.065], [-4.118, -1.307, 15.71], [-7.528, -0.389, 15.684], [0.044, -0.09, 15.746], [-3.469, 1.12, 15.683], [-6.866, 2.104, 15.653], [-2.828, 3.492, 15.708], [-6.233, 4.598, 15.722], [-2.179, 5.874, 15.675], [-4.252, 5.283, 14.464], [-6.08, -2.106, 14.46], [-8.268, 3.85, 14.458], [-2.021, -0.705, 14.497], [-5.482, 0.363, 14.448], [-1.415, 1.72, 14.453], [-4.86, 2.832, 14.442], [-0.798, 4.178, 14.442], [-2.832, 3.504, 13.226], [-6.271, 4.555, 13.226], [-6.878, 2.102, 13.226], [-2.225, 5.956, 13.226], [-5.664, 7.008, 13.226], [-1.618, 8.409, 13.226], [-3.439, 1.051, 13.226], [-7.485, -0.35, 13.226], [-1.416, 1.752, 11.942], [-4.855, 2.803, 11.942], [-5.462, 0.35, 11.942], [-0.809, 4.204, 11.942], [-4.248, 5.256, 11.942], [-8.294, 3.854, 11.942], [-3.641, 7.708, 11.942], [-7.687, 6.307, 11.942], [0.0, 0.0, 10.698], [-3.439, 1.051, 10.698], [-4.046, -1.402, 10.698], [-7.485, -0.35, 10.698], [-2.832, 3.504, 10.698], [-6.878, 2.102, 10.698], [-2.225, 5.956, 10.698], [-6.271, 4.555, 10.698], [-8.294, 3.854, 9.442], [-2.023, -0.701, 9.442], [-4.248, 5.256, 9.442], [-6.069, -2.102, 9.442], [-1.416, 1.752, 9.442], [-5.462, 0.35, 9.442], [-0.809, 4.204, 9.442], [-4.855, 2.803, 9.442], [-6.878, 2.102, 8.139], [-2.225, 5.956, 8.139], [-2.832, 3.504, 8.139], [-6.271, 4.555, 8.139], [0.0, 0.0, 8.139], [-4.046, -1.402, 8.139], [-7.485, -0.35, 8.139], [-3.439, 1.051, 8.139], [-5.462, 0.35, 7.0], [-0.809, 4.204, 7.0], [-1.416, 1.752, 7.0], [-4.855, 2.803, 7.0], [-8.294, 3.854, 7.0], [-4.248, 5.256, 7.0], [-6.069, -2.102, 7.0], [-2.023, -0.701, 7.0]]}, "structure_after_dft": {"cell_A": [[-1.618, 8.409, 0.0], [-8.092, -2.803, 0.0], [0.0, 0.0, 28.073]], "symbols": ["Mo", "S", "Se", "Mo", "S", "Se", "Mo", "S", "Se", "Mo", "S", "Se", "Mo", "S", "Se", "Mo", "S", "Se", "Mo", "S", "Se", "Mo", "S", "Se", "Cu", "Cu", "Cu", "Cu", "Cu", "Cu", "Cu", "Cu", "Cu", "Cu", "Cu", "Cu", "Cu", "Cu", "Cu", "Cu", "Cu", "Cu", "Cu", "Cu", "Cu", "Cu", "Cu", "Cu", "Cu", "Cu", "Cu", "Cu", "Cu", "Cu", "Cu", "Cu", "Cu", "Cu", "Cu", "Cu", "Cu", "Cu", "Cu", "Cu", "Cu", "Cu", "Cu", "Cu", "Cu", "Cu", "Cu", "Cu", "Cu", "Cu", "Cu", "Cu", "Cu", "Cu", "Cu", "Cu", "Cu", "Cu", "Cu", "Cu", "Cu", "Cu", "Cu", "Cu"], "positions_A": [[-6.652, 0.288, 19.344], [-6.694, 2.166, 17.829], [-6.687, 2.174, 21.021], [-8.323, 3.132, 19.336], [-8.327, 4.983, 17.785], [-8.318, 4.975, 21.051], [-3.429, 0.289, 19.346], [-3.447, 2.169, 17.751], [-3.431, 2.179, 21.012], [-5.065, 3.109, 19.33], [-5.126, 4.954, 17.779], [-5.072, 4.966, 21.033], [-6.701, 5.902, 19.354], [-6.634, 7.739, 17.798], [-6.667, 7.773, 21.051], [-0.214, 0.302, 19.346], [-0.166, 2.182, 17.8], [-0.216, 2.19, 21.018], [-1.825, 3.117, 19.303], [-1.856, 5.025, 17.764], [-1.847, 4.974, 21.007], [-3.477, 5.918, 19.325], [-3.444, 7.78, 17.794], [-3.447, 7.77, 21.044], [-4.132, -1.282, 15.671], [-7.537, -0.401, 15.66], [0.073, -0.115, 15.707], [-3.48, 1.136, 15.649], [-6.862, 2.12, 15.64], [-2.834, 3.486, 15.65], [-6.214, 4.625, 15.676], [-2.158, 5.856, 15.648], [-4.24, 5.293, 14.467], [-6.078, -2.098, 14.452], [-8.255, 3.84, 14.456], [-2.018, -0.707, 14.528], [-5.496, 0.38, 14.456], [-1.416, 1.706, 14.455], [-4.867, 2.841, 14.434], [-0.788, 4.165, 14.448], [-2.832, 3.504, 13.211], [-6.271, 4.555, 13.211], [-6.878, 2.102, 13.211], [-2.225, 5.956, 13.211], [-5.664, 7.008, 13.211], [-1.618, 8.409, 13.211], [-3.439, 1.051, 13.211], [-7.485, -0.35, 13.211], [-1.416, 1.752, 11.952], [-4.855, 2.803, 11.952], [-5.462, 0.35, 11.952], [-0.809, 4.204, 11.952], [-4.248, 5.256, 11.952], [-8.294, 3.854, 11.952], [-3.641, 7.708, 11.952], [-7.687, 6.307, 11.952], [0.0, 0.0, 10.715], [-3.439, 1.051, 10.715], [-4.046, -1.402, 10.715], [-7.485, -0.35, 10.715], [-2.832, 3.504, 10.715], [-6.878, 2.102, 10.715], [-2.225, 5.956, 10.715], [-6.271, 4.555, 10.715], [-8.294, 3.854, 9.472], [-2.023, -0.701, 9.472], [-4.248, 5.256, 9.472], [-6.069, -2.102, 9.472], [-1.416, 1.752, 9.472], [-5.462, 0.35, 9.472], [-0.809, 4.204, 9.472], [-4.855, 2.803, 9.472], [-6.878, 2.102, 8.176], [-2.225, 5.956, 8.176], [-2.832, 3.504, 8.176], [-6.271, 4.555, 8.176], [0.0, 0.0, 8.176], [-4.046, -1.402, 8.176], [-7.485, -0.35, 8.176], [-3.439, 1.051, 8.176], [-5.462, 0.35, 7.045], [-0.809, 4.204, 7.045], [-1.416, 1.752, 7.045], [-4.855, 2.803, 7.045], [-8.294, 3.854, 7.045], [-4.248, 5.256, 7.045], [-6.069, -2.102, 7.045], [-2.023, -0.701, 7.045]]}}], "notes_on_the_results": {"notes": ["the sheet is polar, so its ionisation energy and affinity are those of the side that faces the contact; on the free sheet's far side the vacuum level differs from that side's by −0.74 eV, in r²SCAN+rVV10", "the sheet is chemically bound, by over 1 J/m², so mixed states may lie in its gap, and the barriers only say where the free sheet's edges would lie"]}, "run_times": ["starting structure from the learned potential PET-MAD, 2 runs (80 to 88 atoms): 58 to 86 s each on 16 vCPUs (AMD EPYC).", "r²SCAN+rVV10 relaxation in our DFT code, 2 runs (80 to 88 atoms): 519 to 750 s each on 16 vCPUs (AMD EPYC, Intel Xeon).", "r²SCAN+rVV10 single point in our DFT code, 2 runs (80 to 88 atoms): 153 to 177 s each on 60 vCPUs (AMD EPYC).", "r²SCAN+rVV10 single points on the whole and its two parts in our DFT code, 2 runs (80 to 88 atoms): 251 to 417 s each on 16 vCPUs (AMD EPYC).", "single point in r²SCAN+rVV10, in our DFT code (56 atoms): 96 s on 8 vCPUs (AMD EPYC).", "single point in r²SCAN+rVV10, in our DFT code (64 atoms): 125 s on 16 vCPUs (Intel Xeon)."]}